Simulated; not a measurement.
{"formula": "Y3Ir2AuIn3", "space_group": "P-62m", "property": "plasma frequency and Fermi velocity", "method": {"name": "r²SCAN", "program": "The DFT code and BoltzTraP2 26.3.1", "known_error": "In our tests on 28 metals, its plasma frequencies missed the measured ones by 13% in the median and were mostly too high, most of all in the magnets Fe and FeSn, at 1.7 and 2.6 times the measured."}, "notes": ["BoltzTraP2 interpolated the bands from 594 irreducible k-points. The sums over the Fermi surface are at 300 K, without spin–orbit coupling. The plasma frequency is Drude's, unscreened. All electrons are taken to have one mean free path λ, which isn't calculated. Correlations that make electrons heavier are left out."], "values": {"plasma_frequency_eV": 3.94, "rms_fermi_velocity_1e5_m_per_s": 4.2, "resistivity_times_mean_free_path_1e-16_ohm_m2": 15.1, "lowest_plasma_frequency_eV": 3.19, "highest_plasma_frequency_eV": 5.13, "resistivity_times_mean_free_path_along_best_axis_1e-16_ohm_m2": 10.3, "resistivity_times_mean_free_path_along_worst_axis_1e-16_ohm_m2": 19.6}, "structure": {"cell": {"a": 7.635, "c": 3.867}, "sites": [["Y", "3f", 0.4092, 0, 0], ["Ir", "2d", "1/3", "2/3", 0.5], ["Au", "1a", 0, 0, 0], ["In", "3g", 0.7315, 0, 0.5]], "relaxed_in": "r²SCAN", "starting_structure": "a calculated one from the Open Quantum Materials Database"}, "ground_state": {"method": "r²SCAN", "program": "dft", "energy_above_hull_meV_per_atom": 23, "magnetic_order": "none"}, "notes_on_the_results": {"notes": ["The plasma frequency is 3.19 eV in the ab plane and 5.13 along c, with a root mean square of 3.94. On their own k-mesh, these sums have 0.73 states per eV and atom at the Fermi level.", "The resistivity times λ is 19.6 × 10⁻¹⁶ Ω m² in the ab plane and 10.3 along c, with a harmonic mean of 15.1."]}, "run_times": {"this_property": ["r²SCAN single point with band energies, 2 runs (9 atoms, 250 k-points): 21 s (bands at 49 k-points) and 28 s (bands at 108 k-points) on 4 vCPUs (AMD EPYC).", "r²SCAN single point with band energies, 5 runs (9 atoms, 250 k-points): from 17 s (bands at 247 k-points) to 31 s (bands at 594 k-points) on 16 vCPUs (AMD EPYC), summing to 1.9 min.", "BoltzTraP2, band interpolation and Boltzmann transport, 4 runs (9 atoms, 6 bands): from 4 s (49 irreducible k-points) to 7 s (594 irreducible k-points) on 4 vCPUs (AMD EPYC), summing to 22 s.", "Together these used 34 vCPU-minutes."]}}